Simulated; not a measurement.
{"formula": "YAlO3", "space_group": "Pmc2_1", "property": "electronic permittivity and Born charges", "method": {"name": "HSE06 perturbation theory, with the ions held, on the structure from r²SCAN", "program": "dft", "known_error": "In our tests of HSE06 on 19 crystals without moments, the electronic permittivity was typically 2% from the measured one, and at worst 35% too low."}, "notes": ["The indices and the reflectance, at normal incidence, hold well below the gap and above the vibrations, and the polarisability is by Clausius and Mossotti's relation. A single permittivity is a mean over directions, and the single index and the reflectance follow from the mean electronic permittivity. The principal indices are listed lowest first, and the birefringence is their spread.", "Tensors have x along a and y in the plane of a and b, and a Born tensor is that of the atom at its site's listed position, with a row for each direction of the field. An element's sites are numbered in the structure's order.", "The structure's stability wasn't tested in HSE06.", "The remaining notes are on the crystal's structure and ground state.", "The gap in r²SCAN is typically 20 to 30% too narrow, by our tests."], "caution": "The crystal's structure or ground state is in some doubt; see the notes after the results.", "values": {"electronic_permittivity": 3.57, "refractive_index": 1.89, "principal_refractive_indices": [1.866, 1.893, 1.907], "birefringence": 0.042, "reflectance_below_the_gap": 0.095, "electronic_polarisability_Å3_per_formula_unit": 6.02, "electronic_permittivity_tensor": [[3.64, 0, 0], [0, 3.48, 0], [0, 0, 3.58]], "born_charges_e": [{"site": "Y", "mean": 3.66, "tensor": [[3.92, 0, 0], [0, 3.37, 0.36], [0, 0.28, 3.68]]}, {"site": "Al", "mean": 2.93, "tensor": [[2.78, 0, 0], [0, 3.04, 0.08], [0, -0.15, 2.98]]}, {"site": "O1", "mean": -2.15, "tensor": [[-2.29, 0, 0], [0, -1.99, -0.06], [0, 0.1, -2.16]]}, {"site": "O2", "mean": -2.27, "tensor": [[-2.42, 0, 0], [0, -1.91, -0.04], [0, 0.05, -2.47]]}, {"site": "O3", "mean": -2.18, "tensor": [[-2.0, 0, 0], [0, -2.51, 0.23], [0, 0.19, -2.02]]}]}, "measured": ["Measured on YAlO3 (orthorhombic distorted perovskite (Pbnm), Pnma): electronic permittivity 3.625 (single crystal, along b, 300 K, spectroscopic ellipsometry).", "Measured on YAlO3 (orthorhombic distorted perovskite (Pbnm), Pnma): electronic permittivity 3.7 (single crystal, along c, 300 K, spectroscopic ellipsometry).", "Measured on YAlO3 (orthorhombic distorted perovskite (Pbnm), Pnma): electronic permittivity 3.677 (single crystal, along a, 300 K, spectroscopic ellipsometry).", "Measured on YAlO3 (perovskite): refractive index 1.94 (emission peak 347 nm).", "Measured on YAlO3 (orthorhombic, Pnma): refractive index 1.938 (single crystal, at 589 nm, birefringent).", "Measured on YAlO3 (Pnma): size of the birefringence 0.017 (single crystal, at 589 nm)."], "structure": {"cell": {"a": 3.47, "b": 5.696, "c": 5.535}, "sites": [["Y", "2a", 0, 0.1615, 0], ["Al", "2b", 0.5, 0.3126, 0.4565], ["O", "2a", 0, 0.2378, 0.4056], ["O", "2b", 0.5, 0.0852, 0.7089], ["O", "2b", 0.5, 0.4131, 0.1129]], "relaxed_in": "r²SCAN", "starting_structure": "a calculated one from the Alexandria database"}, "ground_state": {"method": "r²SCAN", "program": "dft", "energy_above_hull_meV_per_atom": 79, "magnetic_order": "none"}, "notes_on_the_results": {"notes": ["The remaining notes are on the crystal's structure and ground state.", "The crystal lies 79 meV per atom above another structure of this formula, one from the Materials Project in space group Pnma."]}, "run_times": {"this_property": ["HSE06 single point (10 atoms, 24 k-points): 15 s on 16 vCPUs (Intel Xeon).", "HSE06 DFPT permittivity and Born charges with their ground state (10 atoms, 24 k-points, further k-points of its own for the field's response): 21 s on 16 vCPUs (Intel Xeon).", "Together these used 9.6 vCPU-minutes."]}}